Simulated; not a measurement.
{"formula": "Rh2ZrSn", "space_group": "I4/mmm", "property": "orbital make-up of the electronic states", "method": {"name": "r²SCAN, with Löwdin's projections of the states", "program": "our DFT code", "known_error": "In our tests on 61 crystals, our DFT code and VASP agreed within 0.05 eV on a centre and 1 point on a share nine times in ten, but another choice of orbitals often changes a share by 10 to 60% of itself, and typically moves a centre by 0.1 eV, or by 0.3 for an early metal's d and 0.7 for a metal's p."}, "notes": ["Our DFT code projects the states on free atoms' orbitals, made orthogonal by Löwdin's method, and our own script averages over energy, so counts and shares are approximate.", "A shell's centre is the mean energy of the middle 80% of its filled states, over all its element's atoms, and its marks are the means around their 10% and 90% points. Its count includes its share of the bonds, so a formally empty shell has one too.", "Energies are from the Fermi level, and states are counted down to −12 eV, or −17 for Zr 4d, Sn 5s and Sn 5p. A shell may have gaps between its marks, so its centre is a mean and needn't be a level. Weight in a distant band can pull a mark far out, and the centre too.", "Densities of states are of both spins, and are converged to about 5%, except beside narrow peaks and in dips. Those at the Fermi level are averaged over about 0.1 eV, so beside a steep edge they take in its tail.", "The rest of the states lies in shells that aren't named, such as most elements' outer s, or in no orbital, as between the atoms. Most metals' empty p shells aren't projected on, so their neighbours' counts and shares take in part of that weight.", "These states are calculated without spin–orbit coupling, which would split Sn 5p."], "structure": {"cell": {"a": 4.268, "c": 7.435}, "sites": [["Rh", "4d", 0, 0.5, 0.25], ["Zr", "2a", 0, 0, 0], ["Sn", "2b", 0, 0, 0.5]], "relaxed_in": "r²SCAN", "starting_structure": "a calculated one from the Open Quantum Materials Database"}, "values": {"filled_shells": {"Rh 4d": {"electrons_per_atom": 8.4, "centre_eV": -3.07, "lower_mark_eV": -4.8, "upper_mark_eV": -1.6}, "Zr 4d": {"electrons_per_atom": 3.0, "centre_eV": -3.26, "lower_mark_eV": -6.2, "upper_mark_eV": -0.9}, "Sn 5s": {"electrons_per_atom": 1.3, "centre_eV": -8.89, "lower_mark_eV": -9.8, "upper_mark_eV": -4.1}, "Sn 5p": {"electrons_per_atom": 2.8, "centre_eV": -4.13, "lower_mark_eV": -5.9, "upper_mark_eV": -1.2}}, "states_at_the_fermi_level_per_eV_per_atom": 0.33, "mean_states_per_eV_per_atom_in_ranges_from_the_fermi_level": {"−1.5 to 0 eV": 0.36, "−0.3 to 0 eV": 0.29, "0 to 0.3 eV": 0.73, "0 to 1.5 eV": 0.6}, "shares_at_the_fermi_level_percent": {"Rh 4d": 56, "Zr 4d": 22, "Sn 5p": 16, "the rest": 5}, "states_at_the_fermi_level_per_eV_per_atom_of_its_element": {"Rh 4d": 0.38, "Zr 4d": 0.29, "Sn 5s": 0.005, "Sn 5p": 0.22}}, "ground_state": {"method": "r²SCAN", "program": "our DFT code", "energy_above_hull_meV_per_atom": 4, "magnetic_order": "none"}, "notes_on_the_results": {"notes": ["Within 1.5 eV of the Fermi level the density of states, per eV and atom and averaged over about 0.1 eV, is highest (1.12) at +0.30 eV. It stays above half of that from +0.12 to +0.53 eV. Within 1.5 eV of the Fermi level it is lowest (0.28) at −0.10 eV."]}, "run_times": {"this_property": ["Our DFT code, r²SCAN single point with density of states (4 atoms, 10×10×10 k-mesh, 18×18×18 k-mesh for the density of states): 28 s on 4 vCPUs (AMD EPYC)."]}}